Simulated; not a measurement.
{"formula": "NaPbIn2I6", "space_group": "R3", "property": "orbital make-up of the electronic states", "method": {"name": "r²SCAN+rVV10, with Löwdin's projections of the states", "program": "our DFT code", "known_error": "In our tests on 61 crystals, our DFT code and VASP agreed within 0.05 eV on a centre and 1 point on a share nine times in ten, but another choice of orbitals often changes a share by 10 to 60% of itself, and typically moves a centre by 0.1 eV, or by 0.3 for an early metal's d and 0.7 for a metal's p."}, "notes": ["Our DFT code projects the states on free atoms' orbitals, made orthogonal by Löwdin's method, and our own script averages over energy, so counts and shares are approximate.", "A shell's centre is the mean energy of the middle 80% of its filled states, over all its element's atoms, and its marks are the means around their 10% and 90% points. Its count includes its share of the bonds, so a formally empty shell has one too.", "Energies are from the Fermi level, and states are counted down to −17 eV. A shell may have gaps between its marks, so its centre is a mean and needn't be a level. Weight in a distant band can pull a mark far out, and the centre too.", "Densities of states are of both spins, and are converged to about 5%, except beside narrow peaks and in dips. Those at the Fermi level are averaged over about 0.1 eV, so beside a steep edge they take in its tail.", "The rest of the states lies in shells that aren't named, such as most elements' outer s, or in no orbital, as between the atoms. Most metals' empty p shells aren't projected on, so their neighbours' counts and shares take in part of that weight.", "These states are calculated without spin–orbit coupling, which would split I 5p, In 5p and Pb 6p."], "caution": "The crystal's structure or ground state is in some doubt; see the notes after the results.", "structure": {"cell": {"a": 7.878, "c": 22.626}, "sites": [["Na", "3a", 0, 0, 0], ["Pb", "3a", 0, 0, 0.5013], ["In", "3a", 0, 0, 0.3207], ["In", "3a", 0, 0, 0.8193], ["I", "9b", 0.0155, 0.6644, 0.0735], ["I", "9b", 0.0026, 0.3442, 0.5774]], "relaxed_in": "r²SCAN+rVV10", "starting_structure": "a calculated one from the Alexandria database"}, "values": {"filled_shells": {"Pb 6s": {"electrons_per_atom": 2.0, "centre_eV": -8.25, "lower_mark_eV": -9.7, "upper_mark_eV": -3.0}, "Pb 6p": {"electrons_per_atom": 1.6, "centre_eV": null, "lower_mark_eV": null, "upper_mark_eV": -2.5}, "In 5s": {"electrons_per_atom": 1.7, "centre_eV": -3.71, "lower_mark_eV": -6.6, "upper_mark_eV": -0.3}, "In 5p": {"electrons_per_atom": 1.3, "centre_eV": null, "lower_mark_eV": null, "upper_mark_eV": -2.3}, "I 5p": {"electrons_per_atom": 5.3, "centre_eV": -2.78, "lower_mark_eV": -4.4, "upper_mark_eV": -1.7}}, "states_at_the_fermi_level_per_eV_per_atom": 0.33, "mean_states_per_eV_per_atom_in_ranges_from_the_fermi_level": {"−1.5 to 0 eV": 0.2, "−0.3 to 0 eV": 0.32, "0 to 0.3 eV": 0.23, "0 to 1.5 eV": 0.067}, "shares_at_the_fermi_level_percent": {"I 5p": 46, "In 5s": 42, "In 5p": 4, "Pb 6p": 3, "the rest": 5}, "states_at_the_fermi_level_per_eV_per_atom_of_its_element": {"Pb 6s": 0.014, "Pb 6p": 0.088, "In 5s": 0.69, "In 5p": 0.06, "I 5p": 0.25}}, "ground_state": {"method": "r²SCAN+rVV10", "program": "our DFT code", "energy_above_hull_meV_per_atom": 81, "magnetic_order": "none"}, "notes_on_the_results": {"notes": ["Part of Pb 6p lies far down, among the s bands, which pull its lower mark down to −11.9 eV, and can pull its centre too, which comes out at −4.37 eV, so neither is given as a value.", "Part of In 5p lies far down, among the s bands, which pull its lower mark down to −13.1 eV, and can pull its centre too, which comes out at −5.23 eV, so neither is given as a value.", "Within 1.5 eV of the Fermi level the density of states, per eV and atom and averaged over about 0.1 eV, is highest (0.48) at −0.55 eV. It stays above half of that from −0.78 to −0.43 eV. Within 1.5 eV of the Fermi level it is lowest (0.000) at +1.45 eV.", "The remaining notes are on the crystal's structure and ground state.", "In our runs, under 1% of the halogen-rich crystals that began from a measured structure were metals without moments. So the real crystal may distort, split its valences or take moments, and have a gap, though HSE06 seldom opened one in such a metal's own structure."]}, "run_times": {"this_property": ["Our DFT code, r²SCAN+rVV10 single point with density of states (10 atoms, 6×6×6 k-mesh, 10×10×10 k-mesh for the density of states): 1.9 min on 16 vCPUs (Intel Xeon)."]}}